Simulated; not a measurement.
{"material": "amorphous Nb₀.₉La₀.₁O₂.₄ on GaN", "family": "amorphous insulators on GaN and silicon carbide", "design": {"channel": "GaN", "host": "Nb", "guest": "La", "share": 0.1, "nitrogen": 0}, "what": "one periodic stack of amorphous Nb₀.₉La₀.₁O₂.₄ and GaN(0001), with two interfaces", "formula": "Ga120La3Nb27H18N120O81", "method": "Quenched from the melt with the learned potential PET-MAD, and partly relaxed in r²SCAN with the channel's inner planes held. The barriers use this stack's line-up, HSE06 edges for the channel, and dielectric-dependent PBE0 edges for the vibrating glass. The channel is two mirrored halves, whose backs are capped with hydrogen and face each other across a gap.", "check_against_measurements": {"summary": "Barriers for holes were compared with 18 photoemission values from three groups, mostly of simple oxides on GaN. A change of insulator within one group's values was 0.63 eV off, against 1.03 eV for predicting no change, but among the metal oxides alone it was hardly better than predicting no change. Barriers for electrons failed the same check (1.6 eV off, no better than no change), and oxynitrides, the interface's own dipole and the other properties are unchecked.", "properties": {"barrier for holes": {"bar": "missed, with an error in a change of 0.63 eV, where 0.5 was allowed and predicting no change gives 1.03", "least_change_taken_as_resolved": "0.65 eV"}}, "failed": {"barrier for electrons": "an error in a change of 1.63 eV, against a bar of 0.50 and 1.60 for predicting no change"}}, "known_limit": "Against 12 measured cases on GaN and SiC, ten of this method's conduction edges were within about 0.8 eV, as often high as low. MgO's was about 3 eV too low, and that of an oxide of Al and Ti 1.5 eV too high. So a change in the barrier for electrons between insulators was no better than predicting none.", "caveats": ["By our own rule, a cell is partly crystallised if its cations' strongest Bragg peak is over half a perfect crystal's. Glassy ones have 0.15 to 0.4 of it, and some lie between.", "The hybrid's gaps of these glasses can miss those of real films by about 2 eV either way. Silica's is 9.9 eV against a measured 8.9 (Afanas'ev and Stesmans, 2000), and MgO's barriers on GaN are 2.3 eV for holes and 0.1 for electrons, against a measured 1.2 and 2.8 (Supardan and colleagues, 2019)."], "quench_ps": 13.8, "partly_crystallised": false, "strongest_bragg_peak_of_the_cations": 0.207, "barriers_ev": {"electrons": 1.143, "holes": 0.987}, "r2scan_gap_at_one_k_point_ev": 2.384, "largest_force_left_ev_angstrom": 0.524, "structure_from_learned_potential": {"lattice_angstrom": [[9.567, 5.524, 0.0], [-9.567, 5.524, 0.0], [0.0, 0.0, 50.965]], "sites_fractional": [["Ga", 0.9978, 0.5005, 0.5493], ["Ga", 0.1644, 0.8336, 0.5507], ["Ga", 0.9954, 0.0005, 0.551], ["Ga", 0.1647, 0.3306, 0.5507], ["Ga", 0.3302, 0.6705, 0.5492], ["Ga", 0.3334, 0.1642, 0.5508], ["Ga", 0.4973, 0.5047, 0.5522], ["Ga", 0.6639, 0.8366, 0.5505], ["Ga", 0.5019, 0.0033, 0.548], ["Ga", 0.6664, 0.3354, 0.5501], ["Ga", 0.8319, 0.6663, 0.5512], ["Ga", 0.8296, 0.1675, 0.551], ["N", 0.1634, 0.6678, 0.5371], ["N", 0.331, 0.9982, 0.5377], ["N", 0.1661, 0.164, 0.5386], ["N", 0.3297, 0.5004, 0.5388], ["N", 0.4995, 0.8339, 0.5367], ["N", 0.4975, 0.3368, 0.5395], ["N", 0.6651, 0.6686, 0.5393], ["N", 0.8309, 0.0022, 0.5379], ["N", 0.6679, 0.171, 0.5369], ["N", 0.8309, 0.5007, 0.5373], ["N", 0.9975, 0.8356, 0.5385], ["N", 0.999, 0.3324, 0.5387], ["Ga", 0.1663, 0.6671, 0.4992], ["Ga", 0.3325, 0.9993, 0.4994], ["Ga", 0.1664, 0.1657, 0.4999], ["Ga", 0.333, 0.5, 0.4999], ["Ga", 0.5004, 0.8333, 0.499], ["Ga", 0.4998, 0.334, 0.5002], ["Ga", 0.6667, 0.667, 0.5002], ["Ga", 0.833, 0.0004, 0.4997], ["Ga", 0.6676, 0.1676, 0.4991], ["Ga", 0.833, 0.5003, 0.4994], ["Ga", 0.9996, 0.8337, 0.5], ["Ga", 0.9997, 0.3329, 0.4999], ["N", 0.0, 0.5, 0.487], ["N", 0.1667, 0.8333, 0.487], ["N", 0.0, 0.0, 0.487], ["N", 0.1667, 0.3333, 0.487], ["N", 0.3333, 0.6667, 0.487], ["N", 0.3333, 0.1667, 0.487], ["N", 0.5, 0.5, 0.487], ["N", 0.6667, 0.8333, 0.487], ["N", 0.5, 0.0, 0.487], ["N", 0.6667, 0.3333, 0.487], ["N", 0.8333, 0.6667, 0.487], ["N", 0.8333, 0.1667, 0.487], ["Ga", 0.0, 0.5, 0.4486], ["Ga", 0.1667, 0.8333, 0.4486], ["Ga", 0.0, 0.0, 0.4486], ["Ga", 0.1667, 0.3333, 0.4486], ["Ga", 0.3333, 0.6667, 0.4486], ["Ga", 0.3333, 0.1667, 0.4486], ["Ga", 0.5, 0.5, 0.4486], ["Ga", 0.6667, 0.8333, 0.4486], ["Ga", 0.5, 0.0, 0.4486], ["Ga", 0.6667, 0.3333, 0.4486], ["Ga", 0.8333, 0.6667, 0.4486], ["Ga", 0.8333, 0.1667, 0.4486], ["N", 0.1667, 0.6667, 0.436], ["N", 0.3333, 1.0, 0.436], ["N", 0.1667, 0.1667, 0.436], ["N", 0.3333, 0.5, 0.436], ["N", 0.5, 0.8333, 0.436], ["N", 0.5, 0.3333, 0.436], ["N", 0.6667, 0.6667, 0.436], ["N", 0.8333, 1.0, 0.436], ["N", 0.6667, 0.1667, 0.436], ["N", 0.8333, 0.5, 0.436], ["N", 0.0, 0.8333, 0.436], ["N", 1.0, 0.3333, 0.436], ["Ga", 0.1667, 0.6667, 0.3976], ["Ga", 0.3333, 1.0, 0.3976], ["Ga", 0.1667, 0.1667, 0.3976], ["Ga", 0.3333, 0.5, 0.3976], ["Ga", 0.5, 0.8333, 0.3976], ["Ga", 0.5, 0.3333, 0.3976], ["Ga", 0.6667, 0.6667, 0.3976], ["Ga", 0.8333, 1.0, 0.3976], ["Ga", 0.6667, 0.1667, 0.3976], ["Ga", 0.8333, 0.5, 0.3976], ["Ga", 0.0, 0.8333, 0.3976], ["Ga", 1.0, 0.3333, 0.3976], ["N", 0.0, 0.5, 0.3851], ["N", 0.1667, 0.8333, 0.3851], ["N", 0.0, 0.0, 0.3851], ["N", 0.1667, 0.3333, 0.3851], ["N", 0.3333, 0.6667, 0.3851], ["N", 0.3333, 0.1667, 0.3851], ["N", 0.5, 0.5, 0.3851], ["N", 0.6667, 0.8333, 0.3851], ["N", 0.5, 0.0, 0.3851], ["N", 0.6667, 0.3333, 0.3851], ["N", 0.8333, 0.6667, 0.3851], ["N", 0.8333, 0.1667, 0.3851], ["Ga", 0.0, 0.5, 0.3467], ["Ga", 0.1667, 0.8333, 0.3467], ["Ga", 0.0, 0.0, 0.3467], ["Ga", 0.1667, 0.3333, 0.3467], ["Ga", 0.3333, 0.6667, 0.3467], ["Ga", 0.3333, 0.1667, 0.3467], ["Ga", 0.5, 0.5, 0.3467], ["Ga", 0.6667, 0.8333, 0.3467], ["Ga", 0.5, 0.0, 0.3467], ["Ga", 0.6667, 0.3333, 0.3467], ["Ga", 0.8333, 0.6667, 0.3467], ["Ga", 0.8333, 0.1667, 0.3467], ["N", 0.1667, 0.6667, 0.3341], ["N", 0.3333, 1.0, 0.3341], ["N", 0.1667, 0.1667, 0.3341], ["N", 0.3333, 0.5, 0.3341], ["N", 0.5, 0.8333, 0.3341], ["N", 0.5, 0.3333, 0.3341], ["N", 0.6667, 0.6667, 0.3341], ["N", 0.8333, 1.0, 0.3341], ["N", 0.6667, 0.1667, 0.3341], ["N", 0.8333, 0.5, 0.3341], ["N", 0.0, 0.8333, 0.3341], ["N", 1.0, 0.3333, 0.3341], ["H", 0.3333, 1.0, 0.3141], ["H", 0.1667, 0.1667, 0.3141], ["H", 0.3333, 0.5, 0.3141], ["H", 0.5, 0.8333, 0.3141], ["H", 0.6667, 0.6667, 0.3141], ["H", 0.6667, 0.1667, 0.3141], ["H", 0.8333, 0.5, 0.3141], ["H", 0.0, 0.8333, 0.3141], ["H", 1.0, 0.3333, 0.3141], ["Ga", 0.0008, 0.5021, 0.0013], ["Ga", 0.165, 0.8324, 0.0009], ["Ga", 0.0025, 0.0035, 0.0], ["Ga", 0.1721, 0.3334, 0.001], ["Ga", 0.3335, 0.6645, 0.9993], ["Ga", 0.3299, 0.1638, 0.9998], ["Ga", 0.5026, 0.5004, 0.0026], ["Ga", 0.6718, 0.835, 0.9998], ["Ga", 0.4967, 0.0008, 0.9987], ["Ga", 0.6664, 0.3318, 0.0012], ["Ga", 0.8322, 0.6651, 0.0017], ["Ga", 0.8317, 0.1645, 0.0008], ["N", 0.1694, 0.6673, 0.0125], ["N", 0.3319, 0.9992, 0.013], ["N", 0.1676, 0.1663, 0.0136], ["N", 0.3357, 0.502, 0.0136], ["N", 0.5015, 0.8344, 0.0105], ["N", 0.4984, 0.3301, 0.0123], ["N", 0.6676, 0.6683, 0.0136], ["N", 0.835, 0.0005, 0.0133], ["N", 0.6644, 0.1643, 0.0123], ["N", 0.8324, 0.4985, 0.0138], ["N", 0.9985, 0.8338, 0.0123], ["N", 0.0017, 0.3334, 0.0115], ["Ga", 0.1677, 0.6671, 0.051], ["Ga", 0.3336, 0.0003, 0.0509], ["Ga", 0.1669, 0.1664, 0.0513], ["Ga", 0.3334, 0.5006, 0.0514], ["Ga", 0.5004, 0.8337, 0.0501], ["Ga", 0.4993, 0.3322, 0.051], ["Ga", 0.6671, 0.6675, 0.0515], ["Ga", 0.8338, 0.9998, 0.0511], ["Ga", 0.6659, 0.1658, 0.0509], ["Ga", 0.8331, 0.4998, 0.0516], ["Ga", 0.0001, 0.834, 0.0509], ["Ga", 0.0003, 0.3331, 0.0507], ["N", 0.0, 0.5, 0.0635], ["N", 0.1667, 0.8333, 0.0635], ["N", 0.0, 0.0, 0.0635], ["N", 0.1667, 0.3333, 0.0635], ["N", 0.3333, 0.6667, 0.0635], ["N", 0.3333, 0.1667, 0.0635], ["N", 0.5, 0.5, 0.0635], ["N", 0.6667, 0.8333, 0.0635], ["N", 0.5, 0.0, 0.0635], ["N", 0.6667, 0.3333, 0.0635], ["N", 0.8333, 0.6667, 0.0635], ["N", 0.8333, 0.1667, 0.0635], ["Ga", 0.0, 0.5, 0.1019], ["Ga", 0.1667, 0.8333, 0.1019], ["Ga", 0.0, 0.0, 0.1019], ["Ga", 0.1667, 0.3333, 0.1019], ["Ga", 0.3333, 0.6667, 0.1019], ["Ga", 0.3333, 0.1667, 0.1019], ["Ga", 0.5, 0.5, 0.1019], ["Ga", 0.6667, 0.8333, 0.1019], ["Ga", 0.5, 0.0, 0.1019], ["Ga", 0.6667, 0.3333, 0.1019], ["Ga", 0.8333, 0.6667, 0.1019], ["Ga", 0.8333, 0.1667, 0.1019], ["N", 0.1667, 0.6667, 0.1145], ["N", 0.3333, 1.0, 0.1145], ["N", 0.1667, 0.1667, 0.1145], ["N", 0.3333, 0.5, 0.1145], ["N", 0.5, 0.8333, 0.1145], ["N", 0.5, 0.3333, 0.1145], ["N", 0.6667, 0.6667, 0.1145], ["N", 0.8333, 1.0, 0.1145], ["N", 0.6667, 0.1667, 0.1145], ["N", 0.8333, 0.5, 0.1145], ["N", 0.0, 0.8333, 0.1145], ["N", 1.0, 0.3333, 0.1145], ["Ga", 0.1667, 0.6667, 0.1529], ["Ga", 0.3333, 1.0, 0.1529], ["Ga", 0.1667, 0.1667, 0.1529], ["Ga", 0.3333, 0.5, 0.1529], ["Ga", 0.5, 0.8333, 0.1529], ["Ga", 0.5, 0.3333, 0.1529], ["Ga", 0.6667, 0.6667, 0.1529], ["Ga", 0.8333, 1.0, 0.1529], ["Ga", 0.6667, 0.1667, 0.1529], ["Ga", 0.8333, 0.5, 0.1529], ["Ga", 0.0, 0.8333, 0.1529], ["Ga", 1.0, 0.3333, 0.1529], ["N", 0.0, 0.5, 0.1654], ["N", 0.1667, 0.8333, 0.1654], ["N", 0.0, 0.0, 0.1654], ["N", 0.1667, 0.3333, 0.1654], ["N", 0.3333, 0.6667, 0.1654], ["N", 0.3333, 0.1667, 0.1654], ["N", 0.5, 0.5, 0.1654], ["N", 0.6667, 0.8333, 0.1654], ["N", 0.5, 0.0, 0.1654], ["N", 0.6667, 0.3333, 0.1654], ["N", 0.8333, 0.6667, 0.1654], ["N", 0.8333, 0.1667, 0.1654], ["Ga", 0.0, 0.5, 0.2038], ["Ga", 0.1667, 0.8333, 0.2038], ["Ga", 0.0, 0.0, 0.2038], ["Ga", 0.1667, 0.3333, 0.2038], ["Ga", 0.3333, 0.6667, 0.2038], ["Ga", 0.3333, 0.1667, 0.2038], ["Ga", 0.5, 0.5, 0.2038], ["Ga", 0.6667, 0.8333, 0.2038], ["Ga", 0.5, 0.0, 0.2038], ["Ga", 0.6667, 0.3333, 0.2038], ["Ga", 0.8333, 0.6667, 0.2038], ["Ga", 0.8333, 0.1667, 0.2038], ["N", 0.1667, 0.6667, 0.2164], ["N", 0.3333, 1.0, 0.2164], ["N", 0.1667, 0.1667, 0.2164], ["N", 0.3333, 0.5, 0.2164], ["N", 0.5, 0.8333, 0.2164], ["N", 0.5, 0.3333, 0.2164], ["N", 0.6667, 0.6667, 0.2164], ["N", 0.8333, 1.0, 0.2164], ["N", 0.6667, 0.1667, 0.2164], ["N", 0.8333, 0.5, 0.2164], ["N", 0.0, 0.8333, 0.2164], ["N", 1.0, 0.3333, 0.2164], ["H", 0.3333, 1.0, 0.2364], ["H", 0.1667, 0.1667, 0.2364], ["H", 0.3333, 0.5, 0.2364], ["H", 0.5, 0.8333, 0.2364], ["H", 0.6667, 0.6667, 0.2364], ["H", 0.6667, 0.1667, 0.2364], ["H", 0.8333, 0.5, 0.2364], ["H", 0.0, 0.8333, 0.2364], ["H", 1.0, 0.3333, 0.2364], ["O", 0.0361, 0.8009, 0.8864], ["Nb", 0.9951, 0.4513, 0.8893], ["O", 0.0883, 0.6222, 0.6354], ["O", 0.3021, 0.6453, 0.7835], ["O", 0.1624, 0.8375, 0.9646], ["O", 0.4347, 0.3338, 0.6249], ["O", 0.2189, 0.6681, 0.8477], ["O", 0.3993, 0.85, 0.6771], ["O", 0.7512, 0.0126, 0.91], ["O", 0.5581, 0.1805, 0.6343], ["O", 0.8882, 0.1661, 0.7142], ["Nb", 0.3019, 0.9622, 0.9431], ["O", 0.3396, 0.7174, 0.5841], ["Nb", 0.9295, 0.5664, 0.7621], ["O", 0.0033, 0.3112, 0.8736], ["O", 0.8521, 0.8552, 0.9242], ["Nb", 0.8284, 0.4775, 0.9457], ["O", 0.3036, 0.36, 0.921], ["O", 0.1256, 0.9616, 0.7045], ["O", 0.6667, 0.0604, 0.6843], ["O", 0.3043, 0.1416, 0.9635], ["O", 0.8807, 0.3863, 0.9197], ["Nb", 0.0537, 0.8423, 0.8082], ["O", 0.1839, 0.7921, 0.8078], ["O", 0.8462, 0.6549, 0.5869], ["O", 0.9051, 0.7199, 0.8376], ["O", 0.9342, 0.4309, 0.6848], ["Nb", 0.5228, 0.01, 0.6612], ["O", 0.1218, 0.7257, 0.6857], ["O", 0.4726, 0.7101, 0.628], ["La", 0.3158, 0.7016, 0.7397], ["O", 0.4607, 0.0045, 0.9632], ["O", 0.3697, 0.9228, 0.6273], ["O", 0.81, 0.1324, 0.9649], ["O", 0.8321, 0.618, 0.7409], ["O", 0.1682, 0.2998, 0.5866], ["O", 0.5999, 0.5764, 0.6487], ["O", 0.3091, 0.8582, 0.9165], ["O", 0.2255, 0.3421, 0.9663], ["O", 0.0005, 0.516, 0.5852], ["Nb", 0.176, 0.585, 0.8109], ["O", 0.26, 0.4207, 0.6361], ["O", 0.0007, 0.511, 0.7959], ["O", 0.0881, 0.9729, 0.7828], ["O", 0.9586, 0.0046, 0.5872], ["La", 0.0689, 0.2044, 0.8421], ["O", 0.1034, 0.9829, 0.8386], ["O", 0.6596, 0.8633, 0.5873], ["O", 0.3264, 0.627, 0.9631], ["O", 0.8811, 0.5054, 0.8711], ["Nb", 0.1775, 0.0164, 0.8732], ["Nb", 0.0011, 0.6603, 0.6038], ["O", 0.2486, 0.2008, 0.8687], ["Nb", 0.7229, 0.237, 0.6113], ["Nb", 0.9799, 0.5961, 0.6651], ["O", 0.7385, 0.7407, 0.8765], ["Nb", 0.376, 0.1507, 0.6219], ["O", 0.0997, 0.6895, 0.7489], ["O", 0.9597, 0.164, 0.6306], ["O", 0.8395, 0.6367, 0.6833], ["O", 0.3937, 0.0779, 0.6728], ["Nb", 0.142, 0.2432, 0.6208], ["O", 0.0169, 0.0444, 0.9644], ["O", 0.3448, 0.1361, 0.5867], ["Nb", 0.1861, 0.1867, 0.9389], ["O", 0.6769, 0.3259, 0.586], ["O", 0.1487, 0.4631, 0.7238], ["O", 0.7452, 0.832, 0.6852], ["O", 0.4871, 0.5329, 0.5884], ["O", 0.5247, 0.0164, 0.5837], ["O", 0.9854, 0.0155, 0.8812], ["O", 0.9143, 0.6977, 0.787], ["O", 0.2194, 0.0569, 0.9178], ["O", 0.7175, 0.8412, 0.9642], ["Nb", 0.7177, 0.6934, 0.9378], ["O", 0.3081, 0.955, 0.8692], ["O", 0.1386, 0.8171, 0.5871], ["O", 0.9072, 0.6863, 0.638], ["O", 0.19, 0.1081, 0.633], ["O", 0.5607, 0.854, 0.7258], ["Nb", 0.8495, 0.0292, 0.9417], ["O", 0.1695, 0.5948, 0.8986], ["Nb", 0.452, 0.5353, 0.6235], ["Nb", 0.3821, 0.5182, 0.9447], ["O", 0.8188, 0.8697, 0.6343], ["O", 0.6501, 0.0117, 0.6287], ["O", 0.6838, 0.3435, 0.9645], ["O", 0.4747, 0.8118, 0.8781], ["O", 0.82, 0.163, 0.5881], ["Nb", 0.8727, 0.678, 0.8714], ["O", 0.3285, 0.9122, 0.726], ["O", 0.8125, 0.6399, 0.9654], ["O", 0.7679, 0.5709, 0.9186], ["O", 0.8742, 0.3846, 0.745], ["O", 0.8385, 0.3733, 0.6319], ["Nb", 0.7962, 0.9381, 0.8788], ["O", 0.8088, 0.0256, 0.8487], ["O", 0.5214, 0.5197, 0.9659], ["O", 0.1636, 0.4187, 0.8224], ["O", 0.983, 0.5238, 0.9658], ["La", 0.9873, 0.8663, 0.7423], ["Nb", 0.7291, 0.9537, 0.7107], ["Nb", 0.8163, 0.989, 0.609], ["O", 0.0198, 0.1711, 0.9255], ["Nb", 0.2607, 0.9223, 0.6946], ["O", 0.8293, 0.9331, 0.7371], ["Nb", 0.7718, 0.7189, 0.6599], ["Nb", 0.9632, 0.3562, 0.7164], ["O", 0.5385, 0.6468, 0.9235], ["Nb", 0.4622, 0.86, 0.6059], ["Nb", 0.3043, 0.7785, 0.8782]]}, "structure_after_r2scan": {"lattice_angstrom": [[9.567, 5.524, 0.0], [-9.567, 5.524, 0.0], [0.0, 0.0, 50.965]], "sites_fractional": [["Ga", 0.9967, 0.4977, 0.5504], ["Ga", 0.1646, 0.8316, 0.5502], ["Ga", 0.9978, 0.0029, 0.5517], ["Ga", 0.1675, 0.3307, 0.5503], ["Ga", 0.332, 0.6689, 0.5492], ["Ga", 0.3363, 0.1635, 0.5517], ["Ga", 0.4986, 0.5017, 0.5519], ["Ga", 0.6659, 0.8359, 0.5503], ["Ga", 0.5021, 0.9995, 0.5481], ["Ga", 0.6659, 0.3362, 0.5485], ["Ga", 0.8332, 0.6662, 0.5514], ["Ga", 0.8303, 0.1683, 0.5521], ["N", 0.1625, 0.6642, 0.5375], ["N", 0.332, 0.9969, 0.5378], ["N", 0.1691, 0.1632, 0.5386], ["N", 0.3324, 0.5001, 0.5385], ["N", 0.5008, 0.8317, 0.5363], ["N", 0.497, 0.3348, 0.5385], ["N", 0.6664, 0.6672, 0.5391], ["N", 0.8328, 0.004, 0.5382], ["N", 0.6681, 0.1702, 0.5372], ["N", 0.833, 0.5018, 0.537], ["N", 0.9983, 0.8364, 0.5387], ["N", 0.0, 0.3315, 0.5388], ["Ga", 0.1659, 0.6662, 0.4995], ["Ga", 0.3327, 0.9995, 0.4996], ["Ga", 0.167, 0.1655, 0.5001], ["Ga", 0.3335, 0.5001, 0.5], ["Ga", 0.5004, 0.8329, 0.4989], ["Ga", 0.499, 0.3336, 0.4999], ["Ga", 0.6668, 0.6666, 0.5003], ["Ga", 0.8335, 0.001, 0.5], ["Ga", 0.6677, 0.1673, 0.4993], ["Ga", 0.8338, 0.5009, 0.4993], ["Ga", 0.9995, 0.834, 0.5002], ["Ga", 0.9996, 0.3328, 0.5001], ["N", 0.0, 0.5, 0.487], ["N", 0.1667, 0.8333, 0.487], ["N", 0.0, 0.0, 0.487], ["N", 0.1667, 0.3333, 0.487], ["N", 0.3333, 0.6667, 0.487], ["N", 0.3333, 0.1667, 0.487], ["N", 0.5, 0.5, 0.487], ["N", 0.6667, 0.8333, 0.487], ["N", 0.5, 0.0, 0.487], ["N", 0.6667, 0.3333, 0.487], ["N", 0.8333, 0.6667, 0.487], ["N", 0.8333, 0.1667, 0.487], ["Ga", 0.0, 0.5, 0.4486], ["Ga", 0.1667, 0.8333, 0.4486], ["Ga", 0.0, 0.0, 0.4486], ["Ga", 0.1667, 0.3333, 0.4486], ["Ga", 0.3333, 0.6667, 0.4486], ["Ga", 0.3333, 0.1667, 0.4486], ["Ga", 0.5, 0.5, 0.4486], ["Ga", 0.6667, 0.8333, 0.4486], ["Ga", 0.5, 0.0, 0.4486], ["Ga", 0.6667, 0.3333, 0.4486], ["Ga", 0.8333, 0.6667, 0.4486], ["Ga", 0.8333, 0.1667, 0.4486], ["N", 0.1667, 0.6667, 0.436], ["N", 0.3333, 1.0, 0.436], ["N", 0.1667, 0.1667, 0.436], ["N", 0.3333, 0.5, 0.436], ["N", 0.5, 0.8333, 0.436], ["N", 0.5, 0.3333, 0.436], ["N", 0.6667, 0.6667, 0.436], ["N", 0.8333, 1.0, 0.436], ["N", 0.6667, 0.1667, 0.436], ["N", 0.8333, 0.5, 0.436], ["N", 0.0, 0.8333, 0.436], ["N", 1.0, 0.3333, 0.436], ["Ga", 0.1667, 0.6667, 0.3976], ["Ga", 0.3333, 1.0, 0.3976], ["Ga", 0.1667, 0.1667, 0.3976], ["Ga", 0.3333, 0.5, 0.3976], ["Ga", 0.5, 0.8333, 0.3976], ["Ga", 0.5, 0.3333, 0.3976], ["Ga", 0.6667, 0.6667, 0.3976], ["Ga", 0.8333, 1.0, 0.3976], ["Ga", 0.6667, 0.1667, 0.3976], ["Ga", 0.8333, 0.5, 0.3976], ["Ga", 0.0, 0.8333, 0.3976], ["Ga", 1.0, 0.3333, 0.3976], ["N", 0.0, 0.5, 0.3851], ["N", 0.1667, 0.8333, 0.3851], ["N", 0.0, 0.0, 0.3851], ["N", 0.1667, 0.3333, 0.3851], ["N", 0.3333, 0.6667, 0.3851], ["N", 0.3333, 0.1667, 0.3851], ["N", 0.5, 0.5, 0.3851], ["N", 0.6667, 0.8333, 0.3851], ["N", 0.5, 0.0, 0.3851], ["N", 0.6667, 0.3333, 0.3851], ["N", 0.8333, 0.6667, 0.3851], ["N", 0.8333, 0.1667, 0.3851], ["Ga", 0.0, 0.5, 0.3467], ["Ga", 0.1667, 0.8333, 0.3467], ["Ga", 0.0, 0.0, 0.3467], ["Ga", 0.1667, 0.3333, 0.3467], ["Ga", 0.3333, 0.6667, 0.3467], ["Ga", 0.3333, 0.1667, 0.3467], ["Ga", 0.5, 0.5, 0.3467], ["Ga", 0.6667, 0.8333, 0.3467], ["Ga", 0.5, 0.0, 0.3467], ["Ga", 0.6667, 0.3333, 0.3467], ["Ga", 0.8333, 0.6667, 0.3467], ["Ga", 0.8333, 0.1667, 0.3467], ["N", 0.1667, 0.6667, 0.3341], ["N", 0.3333, 1.0, 0.3341], ["N", 0.1667, 0.1667, 0.3341], ["N", 0.3333, 0.5, 0.3341], ["N", 0.5, 0.8333, 0.3341], ["N", 0.5, 0.3333, 0.3341], ["N", 0.6667, 0.6667, 0.3341], ["N", 0.8333, 1.0, 0.3341], ["N", 0.6667, 0.1667, 0.3341], ["N", 0.8333, 0.5, 0.3341], ["N", 0.0, 0.8333, 0.3341], ["N", 1.0, 0.3333, 0.3341], ["H", 0.3333, 1.0, 0.3141], ["H", 0.1667, 0.1667, 0.3141], ["H", 0.3333, 0.5, 0.3141], ["H", 0.5, 0.8333, 0.3141], ["H", 0.6667, 0.6667, 0.3141], ["H", 0.6667, 0.1667, 0.3141], ["H", 0.8333, 0.5, 0.3141], ["H", 0.0, 0.8333, 0.3141], ["H", 1.0, 0.3333, 0.3141], ["Ga", 0.0006, 0.5023, 0.0009], ["Ga", 0.1671, 0.8329, 0.9994], ["Ga", 0.0033, 0.0037, 0.9992], ["Ga", 0.172, 0.333, 0.0008], ["Ga", 0.3321, 0.6638, 0.9994], ["Ga", 0.3307, 0.1637, 0.9994], ["Ga", 0.5029, 0.5011, 0.0023], ["Ga", 0.6721, 0.8356, 0.9997], ["Ga", 0.4983, 0.0016, 0.9986], ["Ga", 0.6673, 0.3313, 0.0006], ["Ga", 0.8333, 0.6657, 0.0014], ["Ga", 0.8331, 0.1643, 0.9998], ["N", 0.1689, 0.668, 0.0124], ["N", 0.3326, 0.9992, 0.0128], ["N", 0.1681, 0.166, 0.0134], ["N", 0.336, 0.5016, 0.0136], ["N", 0.5013, 0.8339, 0.0106], ["N", 0.4994, 0.3308, 0.012], ["N", 0.6684, 0.6687, 0.0135], ["N", 0.8365, 0.001, 0.013], ["N", 0.6667, 0.1647, 0.0122], ["N", 0.832, 0.4985, 0.0137], ["N", 0.0012, 0.8346, 0.0117], ["N", 0.002, 0.3336, 0.0113], ["Ga", 0.1674, 0.6674, 0.0508], ["Ga", 0.3333, 1.0, 0.0507], ["Ga", 0.1668, 0.1662, 0.0511], ["Ga", 0.3334, 0.5005, 0.0514], ["Ga", 0.5003, 0.8337, 0.05], ["Ga", 0.4995, 0.3323, 0.0508], ["Ga", 0.6672, 0.6676, 0.0514], ["Ga", 0.8342, 0.0002, 0.0509], ["Ga", 0.6664, 0.1659, 0.0506], ["Ga", 0.8329, 0.4997, 0.0514], ["Ga", 0.0007, 0.8343, 0.0505], ["Ga", 0.0002, 0.3331, 0.0505], ["N", 0.0, 0.5, 0.0635], ["N", 0.1667, 0.8333, 0.0635], ["N", 0.0, 0.0, 0.0635], ["N", 0.1667, 0.3333, 0.0635], ["N", 0.3333, 0.6667, 0.0635], ["N", 0.3333, 0.1667, 0.0635], ["N", 0.5, 0.5, 0.0635], ["N", 0.6667, 0.8333, 0.0635], ["N", 0.5, 0.0, 0.0635], ["N", 0.6667, 0.3333, 0.0635], ["N", 0.8333, 0.6667, 0.0635], ["N", 0.8333, 0.1667, 0.0635], ["Ga", 0.0, 0.5, 0.1019], ["Ga", 0.1667, 0.8333, 0.1019], ["Ga", 0.0, 0.0, 0.1019], ["Ga", 0.1667, 0.3333, 0.1019], ["Ga", 0.3333, 0.6667, 0.1019], ["Ga", 0.3333, 0.1667, 0.1019], ["Ga", 0.5, 0.5, 0.1019], ["Ga", 0.6667, 0.8333, 0.1019], ["Ga", 0.5, 0.0, 0.1019], ["Ga", 0.6667, 0.3333, 0.1019], ["Ga", 0.8333, 0.6667, 0.1019], ["Ga", 0.8333, 0.1667, 0.1019], ["N", 0.1667, 0.6667, 0.1145], ["N", 0.3333, 1.0, 0.1145], ["N", 0.1667, 0.1667, 0.1145], ["N", 0.3333, 0.5, 0.1145], ["N", 0.5, 0.8333, 0.1145], ["N", 0.5, 0.3333, 0.1145], ["N", 0.6667, 0.6667, 0.1145], ["N", 0.8333, 1.0, 0.1145], ["N", 0.6667, 0.1667, 0.1145], ["N", 0.8333, 0.5, 0.1145], ["N", 0.0, 0.8333, 0.1145], ["N", 1.0, 0.3333, 0.1145], ["Ga", 0.1667, 0.6667, 0.1529], ["Ga", 0.3333, 1.0, 0.1529], ["Ga", 0.1667, 0.1667, 0.1529], ["Ga", 0.3333, 0.5, 0.1529], ["Ga", 0.5, 0.8333, 0.1529], ["Ga", 0.5, 0.3333, 0.1529], ["Ga", 0.6667, 0.6667, 0.1529], ["Ga", 0.8333, 1.0, 0.1529], ["Ga", 0.6667, 0.1667, 0.1529], ["Ga", 0.8333, 0.5, 0.1529], ["Ga", 0.0, 0.8333, 0.1529], ["Ga", 1.0, 0.3333, 0.1529], ["N", 0.0, 0.5, 0.1654], ["N", 0.1667, 0.8333, 0.1654], ["N", 0.0, 0.0, 0.1654], ["N", 0.1667, 0.3333, 0.1654], ["N", 0.3333, 0.6667, 0.1654], ["N", 0.3333, 0.1667, 0.1654], ["N", 0.5, 0.5, 0.1654], ["N", 0.6667, 0.8333, 0.1654], ["N", 0.5, 0.0, 0.1654], ["N", 0.6667, 0.3333, 0.1654], ["N", 0.8333, 0.6667, 0.1654], ["N", 0.8333, 0.1667, 0.1654], ["Ga", 0.0, 0.5, 0.2038], ["Ga", 0.1667, 0.8333, 0.2038], ["Ga", 0.0, 0.0, 0.2038], ["Ga", 0.1667, 0.3333, 0.2038], ["Ga", 0.3333, 0.6667, 0.2038], ["Ga", 0.3333, 0.1667, 0.2038], ["Ga", 0.5, 0.5, 0.2038], ["Ga", 0.6667, 0.8333, 0.2038], ["Ga", 0.5, 0.0, 0.2038], ["Ga", 0.6667, 0.3333, 0.2038], ["Ga", 0.8333, 0.6667, 0.2038], ["Ga", 0.8333, 0.1667, 0.2038], ["N", 0.1667, 0.6667, 0.2164], ["N", 0.3333, 1.0, 0.2164], ["N", 0.1667, 0.1667, 0.2164], ["N", 0.3333, 0.5, 0.2164], ["N", 0.5, 0.8333, 0.2164], ["N", 0.5, 0.3333, 0.2164], ["N", 0.6667, 0.6667, 0.2164], ["N", 0.8333, 1.0, 0.2164], ["N", 0.6667, 0.1667, 0.2164], ["N", 0.8333, 0.5, 0.2164], ["N", 0.0, 0.8333, 0.2164], ["N", 1.0, 0.3333, 0.2164], ["H", 0.3333, 1.0, 0.2364], ["H", 0.1667, 0.1667, 0.2364], ["H", 0.3333, 0.5, 0.2364], ["H", 0.5, 0.8333, 0.2364], ["H", 0.6667, 0.6667, 0.2364], ["H", 0.6667, 0.1667, 0.2364], ["H", 0.8333, 0.5, 0.2364], ["H", 0.0, 0.8333, 0.2364], ["H", 1.0, 0.3333, 0.2364], ["O", 0.0593, 0.8357, 0.8792], ["Nb", 0.991, 0.5238, 0.8837], ["O", 0.1167, 0.6285, 0.6328], ["O", 0.3336, 0.6766, 0.7807], ["O", 0.1754, 0.8381, 0.963], ["O", 0.4765, 0.3282, 0.6289], ["O", 0.2929, 0.7305, 0.8436], ["O", 0.437, 0.8678, 0.6768], ["O", 0.7533, 0.0222, 0.91], ["O", 0.6158, 0.184, 0.629], ["O", 0.9353, 0.1807, 0.7127], ["Nb", 0.3159, 0.9716, 0.9425], ["O", 0.3436, 0.7074, 0.5841], ["Nb", 0.9614, 0.5772, 0.7595], ["O", 0.9957, 0.3849, 0.8666], ["O", 0.8341, 0.8416, 0.9228], ["Nb", 0.8243, 0.4841, 0.9461], ["O", 0.3008, 0.3591, 0.9211], ["O", 0.1399, 0.9654, 0.6944], ["O", 0.7089, 0.0826, 0.6825], ["O", 0.3088, 0.142, 0.9633], ["O", 0.9001, 0.4428, 0.9157], ["Nb", 0.0852, 0.8824, 0.8031], ["O", 0.2079, 0.8228, 0.807], ["O", 0.8513, 0.6574, 0.587], ["O", 0.9115, 0.7868, 0.8296], ["O", 0.9765, 0.4383, 0.6827], ["Nb", 0.5649, 0.0231, 0.6597], ["O", 0.1554, 0.7331, 0.6828], ["O", 0.4653, 0.681, 0.6261], ["La", 0.3537, 0.7302, 0.7358], ["O", 0.4713, 0.012, 0.9632], ["O", 0.3834, 0.9294, 0.6261], ["O", 0.8215, 0.1351, 0.9639], ["O", 0.8548, 0.6198, 0.7393], ["O", 0.1809, 0.3036, 0.5855], ["O", 0.6333, 0.5926, 0.6475], ["O", 0.3452, 0.8894, 0.9141], ["O", 0.2216, 0.3382, 0.9661], ["O", 0.9704, 0.4869, 0.5866], ["Nb", 0.2153, 0.6265, 0.8089], ["O", 0.2792, 0.3926, 0.635], ["O", 0.0355, 0.5466, 0.7945], ["O", 0.1363, 0.0032, 0.7754], ["O", 0.9742, 0.0232, 0.5877], ["La", 0.0664, 0.2508, 0.8439], ["O", 0.1382, 0.0309, 0.8336], ["O", 0.6749, 0.8608, 0.5865], ["O", 0.3152, 0.6223, 0.9636], ["O", 0.8688, 0.5774, 0.8679], ["Nb", 0.1772, 0.0323, 0.8692], ["Nb", 0.0018, 0.6594, 0.605], ["O", 0.201, 0.2071, 0.8736], ["Nb", 0.7742, 0.3087, 0.6084], ["Nb", 0.0086, 0.5986, 0.6628], ["O", 0.7035, 0.7578, 0.8674], ["Nb", 0.4044, 0.1457, 0.6226], ["O", 0.1252, 0.6962, 0.7433], ["O", 0.9656, 0.1645, 0.6301], ["O", 0.8664, 0.6348, 0.6812], ["O", 0.4227, 0.0899, 0.6659], ["Nb", 0.1455, 0.2263, 0.6183], ["O", 0.0183, 0.0385, 0.9634], ["O", 0.3718, 0.1453, 0.587], ["Nb", 0.1863, 0.1819, 0.9382], ["O", 0.6775, 0.3477, 0.5847], ["O", 0.1945, 0.4831, 0.7214], ["O", 0.7811, 0.8457, 0.6847], ["O", 0.4953, 0.5108, 0.5884], ["O", 0.5293, 0.9946, 0.5828], ["O", 0.938, 0.974, 0.8742], ["O", 0.9597, 0.7338, 0.7815], ["O", 0.2277, 0.0611, 0.9177], ["O", 0.7139, 0.8424, 0.9642], ["Nb", 0.698, 0.6855, 0.9384], ["O", 0.3326, 0.9983, 0.8667], ["O", 0.1411, 0.8025, 0.5861], ["O", 0.9577, 0.7266, 0.6378], ["O", 0.2135, 0.1076, 0.6296], ["O", 0.6025, 0.8884, 0.725], ["Nb", 0.8495, 0.0231, 0.9406], ["O", 0.1739, 0.6563, 0.8897], ["Nb", 0.4708, 0.5196, 0.6238], ["Nb", 0.3712, 0.5144, 0.9449], ["O", 0.8402, 0.8732, 0.6325], ["O", 0.6451, 0.9619, 0.6309], ["O", 0.6838, 0.3384, 0.9639], ["O", 0.5324, 0.8844, 0.8743], ["O", 0.8222, 0.1792, 0.5893], ["Nb", 0.8761, 0.7589, 0.8636], ["O", 0.3379, 0.9333, 0.7217], ["O", 0.814, 0.6434, 0.9654], ["O", 0.7284, 0.552, 0.9215], ["O", 0.9163, 0.3966, 0.7431], ["O", 0.855, 0.4511, 0.6328], ["Nb", 0.7508, 0.9542, 0.8744], ["O", 0.8089, 0.0881, 0.8503], ["O", 0.5186, 0.5241, 0.9656], ["O", 0.1923, 0.459, 0.8222], ["O", 0.9801, 0.5227, 0.9658], ["La", 0.0296, 0.8727, 0.7368], ["Nb", 0.7732, 0.9745, 0.7102], ["Nb", 0.8203, 0.9889, 0.6102], ["O", 0.0197, 0.1521, 0.9224], ["Nb", 0.2835, 0.9336, 0.6885], ["O", 0.8682, 0.9427, 0.7357], ["Nb", 0.8038, 0.73, 0.66], ["Nb", 0.0091, 0.3715, 0.7149], ["O", 0.5213, 0.648, 0.9236], ["Nb", 0.4663, 0.848, 0.6066], ["Nb", 0.3479, 0.8354, 0.8744]]}, "definitions": "The barrier for holes is the channel's valence edge less the insulator's, and that for electrons is the insulator's conduction edge less the channel's. By our own rule, the glass's valence edge passes over one filled level for every 20 anions, which in oxides usually puts it 0.2 to 0.7 eV under the highest, and with nitrogen can put it further. Its conduction edge passes over up to as many empty levels that are spread over fewer than ten atoms.", "run_times": ["r²SCAN and HSE06 on the channel's crystal (4 atoms): 11 s on 16 vCPUs (Intel Xeon).", "melt, quench and vibrations of the glass with PET-MAD, 6 runs (102 atoms): 761 to 2,335 s each on 4 vCPUs (AMD EPYC, Intel Xeon).", "r²SCAN relaxation of the glass in the DFT code, 6 runs (102 atoms): 216 to 1,239 s each on 16 vCPUs (AMD EPYC, Intel Xeon).", "levels of the glass in the DFT code, once with HSE06 and twice with dielectric-dependent PBE0, 6 runs (102 atoms): 311 to 1,180 s each on 16 vCPUs (AMD EPYC, Intel Xeon).", "melt and quench of the insulator on the channel with PET-MAD, 10 runs (279 atoms): 1,283 to 3,893 s each on 16 vCPUs (AMD EPYC).", "r²SCAN relaxation of the stack in the DFT code, 10 runs (369 atoms): 440 to 789 s each on 16 vCPUs (AMD EPYC, Intel Xeon)."]}